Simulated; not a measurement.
{"formula": "Rb3KHg2F9", "space_group": "P-3m1", "property": "magnetic ordering temperature, exchange couplings and magnons", "method": {"name": "r²SCAN linear response, with a classical Monte Carlo", "program": "The DFT code and UppASD 6.0.2"}, "notes": ["These values belong to the calculated collinear order, which may well not be the real one, and another order would have others.", "The spins are turned slightly, with all the electrons free to relax, and the energy is mapped on E = −Σ J e·e over pairs of unit vectors, so a positive J favours parallel spins.", "The Curie–Weiss temperature is much rougher than an ordering temperature, and can have the wrong sign where couplings compete.", "A coupling's neighbours are the number of such pairs that an atom of its first site has, on average.", "An element's sites are numbered as they come in the structure.", "The values leave out spin–orbit coupling.", "The remaining notes are on the crystal's structure and ground state.", "Without a U, r²SCAN can turn an insulating oxide or halide with moments into a metal.", "r²SCAN can give a metal moments that are too large, or that the real one lacks, and can choose the wrong order."], "caution": "Some of these results are doubtful; see the notes after them.", "values": {"curie_temperature_K": 106, "mean_field_temperature_K": 289, "curie_weiss_temperature_K": 260, "model_keeps_the_order": true, "magnon_bandwidth_meV": 1200, "mean_spins_with_what_they_induce_μB": {"Hg": 0.35, "F1": 0.1}, "chief_couplings": [{"pair": "Hg–F1", "distance_Å": 2.25, "neighbours": 3, "J_meV": 21.1}, {"pair": "Hg–F1", "distance_Å": 5.09, "neighbours": 6, "J_meV": 0.28}, {"pair": "F1–F1", "distance_Å": 3.23, "neighbours": 4, "J_meV": -0.1}, {"pair": "Hg–Hg", "distance_Å": 4.49, "neighbours": 3, "J_meV": 12.6}, {"pair": "Hg–Hg", "distance_Å": 9.26, "neighbours": 3, "J_meV": 0.18}]}, "structure": {"cell": {"a": 6.462, "c": 7.982}, "sites": [["Rb", "1a", 0, 0, 0], ["Rb", "2d", "1/3", "2/3", 0.3425], ["K", "1b", 0, 0, 0.5], ["Hg", "2d", "1/3", "2/3", 0.8433], ["F", "3e", 0.5, 0, 0], ["F", "6i", 0.1729, 0.8271, 0.6897]], "relaxed_in": "r²SCAN", "starting_structure": "a calculated one from the Alexandria database"}, "ground_state": {"method": "r²SCAN", "program": "dft", "energy_above_hull_meV_per_atom": 14, "magnetic_order": "ferromagnetic", "kind_of_order_is_decided_in_this_method": false}, "notes_on_the_results": {"notes": ["No d or f shell in it has a moment of over 0.25 μB, so the model takes the atoms with the largest moments for its spins. Such moments needn't act as rigid spins, so its temperatures may be far off.", "An oxide or a halide without a gap is often a false metal, whose couplings can be far from the real crystal's.", "In this calculation it is a metal.", "All of one atom's couplings add up to: Hg +102, F1 +42.6 meV. The model fades them out between 12 and 24 Å, and each sum is of the faded ones, though the chief couplings are given whole.", "In the model this order is stable against every small turn, so no spiral, canting or other order lies lower.", "In one direction its order has next to no stiffness, since its layers or chains are hardly coupled or since couplings cancel, and a lone layer or chain of such spins never quite orders. So the Monte Carlo's figure is only an estimate: the temperature at which the order spreads across the finite sample that was simulated, or across one of its layers. Whether and where the real crystal orders would depend on its anisotropy and on quantum fluctuations, which are left out.", "The magnons are from linear spin-wave theory without anisotropy, and the stiffness D of ħω = Dq² is 297 meV Å², the geometric mean of three principal values that run from 30 to 940. That is an exchange stiffness A of 0.41 pJ/m. But the long waves depend too much on distant couplings for that to be given as a value. The higher magnons would be broadened by the electrons' spin flips. The model holds these small moments at a fixed size, so its magnons may be far off.", "The response is on a k-mesh of 448 points, with a smearing of 0.1 eV.", "Moments this small change their size as they turn, which the model leaves out, so the temperatures may be wrong by a factor of two or more.", "A metal's distant couplings converge slowly. In our test on 142 metals of up to 16 atoms, by the force theorem, a k-mesh 1.5 times as fine, with the couplings faded out by 36 Å, changed the mean-field temperature by a median 1%. It changed those stiffnesses and magnon speeds that we would give as values by a median 3%, and one in ten by over 14%, and it reversed the order's stability against small turns in 9 of the metals.", "The remaining notes are on the crystal's structure and ground state.", "The magnetic order is undecided, since the lowest states are too close to rank with confidence.", "The Hg ions lie on a symmetry axis and, by a rough count from the net moment, may have their d level partly filled, and no run started from a Jahn–Teller distortion that alternates from ion to ion. So r²SCAN could have missed a gap that needs such a distortion, or an order of the orbitals or charges.", "The ground state's Fermi level lies below a gap of about 2.7 eV, with 1 hole between them for every 15 atoms."]}, "run_times": {"this_property": ["r²SCAN single point (15 atoms, 72 k-points, spin-polarised, light settings): 22 s on 4 vCPUs (Intel Xeon).", "r²SCAN single point with exchange couplings (15 atoms, 448 k-points, spin-polarised): 6.0 min on 16 vCPUs (Intel Xeon).", "UppASD, classical Heisenberg Monte Carlo temperature scan with the model's ground state and spin waves (5 spins and 2,523 couplings per cell, supercells of some thousands of spins): 11 min on 2 vCPUs (AMD EPYC).", "Together these used 2.0 vCPU-hours."]}}